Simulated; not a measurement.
{"step": "HCHO* → CH2* + O*", "face": "Mo₅Si₃(110)", "about": "Part of a network of reactions for the thermal atomic layer deposition of Mo5Si3 on itself. The slab was cut from the crystal at rev-vdW-DF2's lattice (a = 9.661, c = 4.905 Å), and is 6.8 Å thick, with its lowest 39% of atoms held and Si outermost. In rev-vdW-DF2 it had the lowest surface energy of 18 endings of 3 low-index faces that aren't polar, each in its smallest cell, at chemical potentials midway between those of the film's equilibria with its two neighbouring solids. In rev-vdW-DF2's tests of this slab with Cl, CO and an adatom, a finer k-mesh than the energies' moved an energy of adsorption by up to 0.01 eV (0.7%), a wider cell (where the site was the same) by 0.010 eV (0.5%), and more held layers by 0.11 eV (5.8%), where the percentages are of those energies' mean size.", "method": "Plane-wave PAW DFT in our DFT code. rev-vdW-DF2 made the structures and vibrations, from starts that learned potentials proposed, and r²SCAN+rVV10, optB88-vdW and RPBE are single points on those structures. optB88-vdW is close kin to rev-vdW-DF2, so their agreement shows little, and RPBE has no dispersion, so it binds large fragments too weakly. A star marks what is adsorbed. Each fragment is alone in its cell on a clean face, where a film that grows is crowded and rough. Energies are electronic, with no zero-point energy unless they say so. The slab is Mo30Si24, with its lowest 21 atoms held, in a cell of 1.01 nm² by 22.5 Å, with a dipole correction. Its k-mesh is 2×2 shifted for structures and 3×3 for energies, which are extrapolated from a Gaussian smearing of 0.2 eV. Each energy had a search for lower electronic states. rev-vdW-DF2's also tested for a magnet, and the other methods have spin only where it found one. Wavenumbers are with the slab held still, so by the reduced mass the stretch of a bond to one of its atoms is too low, by up to about half where that atom is much the lighter. Reactants and products are each at their lowest found, and apart, from runs that aren't among those timed here. Free molecules and solids were relaxed in rev-vdW-DF2 too, in cells and meshes of their own, and each method has one cutoff for them and the slab. Atoms count as bonded within 1.22 times the sum of their covalent radii plus 0.1 Å, and hollows of different stacking aren't told apart.", "search": "The learned potential PET-MAD began 18 scans and 40 guesses with the bonds half made, and refined the lowest, which it also tried at 24 other places. Another learned potential climbed from 32 copies of the lowest tops. DFT tried 3 of the lowest paths, and a lower one may exist. Moves between sites and conformers are taken to be faster than the step. One calculator jumped between all these structures, which is the likely cause of any warning on its trajectory's energy.", "known_errors": ["Against 15 barriers of small molecules on Ru, Rh, Ir and NiAl, derived from measurements (three are those of functionals that match molecular beams, one of them RPBE), the mean absolute error was 0.41 eV (46% of the mean size) in rev-vdW-DF2, 0.50 (55%) in r²SCAN+rVV10, 0.35 (39%) in optB88-vdW and 0.16 (18%) in RPBE. On average rev-vdW-DF2 put the 7 from the gas 0.56 eV (77%) too low, the 5 splittings on the surface 0.29 eV (31%) too low and the 3 recombinations 0.28 eV (22%) too high. In rev-vdW-DF2, 29 differences between them of over 0.2 eV (0.87 on average) were 58% off, and 86% had the right sign. So rev-vdW-DF2 missed our pass mark (0.2 eV and 25%, with differences under 50% off and 85% right in sign). RPBE met it. Trends between faces are barely tested. No measured case had a halogen, a precursor or a large ligand, or was on Mo or a silicide.", "A random 162 steps were searched again on PET-MAD alone, about three times as hard and from another seed. In rev-vdW-DF2 its top was over 0.1 eV lower (about 14% of a typical barrier) in 24, and that much higher in 11. Only 10 of the lower ones were converged saddles that lead to the products, and those were at most 0.5 eV lower.", "As a test of the program alone, VASP made r²SCAN+rVV10 single points on the same structures for 1099 steps of smaller fragments without spin. Its barriers differed from our DFT code's by a mean 0.004 eV (0.6% of their mean size), and by at most 0.03."], "outcome": "The top is a saddle that was converged on DFT's forces, with a negative curvature along its mode. DFT relaxations from its two sides gave the structures before and after it. Those could stop at 0.05 eV/Å, so either may be a shelf and no true minimum.", "top_above_the_reactants_eV": {"rev-vdW-DF2": 1.07, "r²SCAN+rVV10": 1.17, "optB88-vdW": 1.03, "RPBE": 1.04, "range": "0.14 eV, 13% of their mean size (0.14 eV without RPBE)"}, "top_above_the_free_molecule_eV": {"rev-vdW-DF2": -0.85, "r²SCAN+rVV10": -0.96, "optB88-vdW": -0.9, "RPBE": -0.03, "range": "0.93 eV, 136% of their mean size (0.11 eV without RPBE)", "signs": "too near zero to tell"}, "reaction_energy_eV": {"rev-vdW-DF2": -0.98, "r²SCAN+rVV10": -1.1, "optB88-vdW": -1.0, "RPBE": -1.13, "range": "0.15 eV, 14% of their mean size (0.12 eV without RPBE)", "signs": "agree"}, "rates": {"about": "By transition-state theory, at kT/h over the highest in free energy of the top and the two sides, with no tunnelling, diffusion or count of equivalent paths. Where two fragments meet, a constant is per site, and is to be multiplied by both coverages. The adsorbate's atoms vibrate harmonically on a rigid slab, with imaginary modes and those under 50 cm⁻¹ raised to that, which understates the entropy of what is loosely bound.", "°C": [200, 300, 400], "forward": {"rev-vdW-DF2_zero_point_change_to_the_top_eV": -0.11, "rev-vdW-DF2_prefactor_over_the_top_at_300_°C_per_s": "2.0e+13", "log10_rate_constant_per_s": {"rev-vdW-DF2": [3.0, 4.8, 6.2], "r²SCAN+rVV10": [1.9, 4.0, 5.4], "optB88-vdW": [3.4, 5.2, 6.5], "RPBE": [3.3, 5.1, 6.4], "range": [1.5, 1.2, 1.1], "range_without_RPBE": [1.5, 1.2, 1.1]}}, "backward": {"rev-vdW-DF2_zero_point_change_to_the_top_eV": -0.04, "rev-vdW-DF2_prefactor_over_the_top_at_300_°C_per_s": "1.1e+13", "log10_rate_constant_per_s": {"rev-vdW-DF2": [-8.5, -4.7, -2.0], "r²SCAN+rVV10": [-10.7, -6.5, -3.6], "optB88-vdW": [-8.3, -4.5, -1.9], "RPBE": [-9.8, -5.7, -2.9], "range": [2.4, 2.0, 1.7], "range_without_RPBE": [2.4, 2.0, 1.7]}}, "from_the_gas": {"about": "Of an ideal gas that is trapped at every collision, and then either leaves or takes this step, on 15 sites a nm².", "collisions_per_site_and_s_at_10_Pa": [15000.0, 13000.0, 12000.0], "log10_chance_per_collision": {"rev-vdW-DF2": [0.0, 0.0, 0.0], "r²SCAN+rVV10": [0.0, 0.0, 0.0], "optB88-vdW": [0.0, 0.0, 0.0], "RPBE": [-4.3, -4.2, -4.1], "range": [4.3, 4.2, 4.1], "range_without_RPBE": [0.0, 0.0, 0.0]}}}, "in_rev-vdW-DF2": {"apart": {"HCHO*": "C to 1 Si; O to 2 Mo", "CH2*": "C to 2 Si", "O*": "O to 2 Mo and 1 Si"}, "along_the_path": {"before": {"eV_against_the_top_on_the_structures_mesh": -1.06, "parting_C1–O4_Å": 1.44, "bonded": "C to 1 Si; O to 2 Mo"}, "top": {"eV_against_the_top_on_the_structures_mesh": 0.0, "parting_C1–O4_Å": 2.15, "bonded": "C to 1 Si; O to 2 Mo"}, "after": {"eV_against_the_top_on_the_structures_mesh": -1.97, "parting_C1–O4_Å": 4.9, "bonded": "C to 2 Mo and 1 Si; H to 1 Mo; O to 2 Mo and 1 Si"}}, "at_the_top": {"bonds_to_the_slab_Å": {"C1–Si(s)": [1.83], "O4–Mo(s)": [1.98, 1.98]}, "own_bonds_Å": {"C1–H2": 1.09, "C1–H3": 1.09}, "bader_charge_e": -1.49, "bader_charges_e": {"C1": -0.68, "H2": 0.06, "H3": 0.06, "O4": -0.93}, "work_function_eV": {"clean": 4.92, "with_it": 4.82}, "d_band_centre_of_the_bonded_atoms_when_clean_eV": -0.32, "largest_move_of_a_slab_atom_Å": 0.3, "wavenumbers_cm-1": "373i 194 197 384 491 542 626 710 827 1321 2998 3106", "structure_Å": "C1 0.00 0.00 0.90; H2 0.60 0.71 1.49; H3 -0.67 -0.65 1.49; O4 1.54 -1.43 0.44; Si(s) -0.22 0.21 -0.90; Mo(s) 2.77 -0.70 -0.92; Mo(s) 0.90 -2.71 -0.92"}}, "notes": ["No barrier was sought between the gas and its adsorbed state."], "run_times": ["a search for a fragment's poses with the learned potential PET-MAD (58 atoms): 130 s on 16 vCPUs (Intel Xeon).", "a search for a step's saddles with the learned potential PET-MAD (58 atoms): 621 s on 16 vCPUs (AMD EPYC).", "rev-vdW-DF2 search for a saddle and its ends in our DFT code, with the learned potential PET-MAD choosing the steps, 2 runs (58 atoms): 390 to 891 s each on 16 vCPUs (Intel Xeon).", "rev-vdW-DF2 relaxation of a slab in our DFT code (54 atoms): 20 s on 16 vCPUs (AMD EPYC).", "rev-vdW-DF2 single point on a slab in our DFT code, with a search for lower electronic states, 3 runs (54 to 58 atoms): 14 to 138 s each on 16 vCPUs (AMD EPYC, Intel Xeon).", "r²SCAN+rVV10 single point on a slab in our DFT code, with a search for lower electronic states, 2 runs (54 to 58 atoms): 105 to 219 s each on 16 vCPUs (Intel Xeon).", "optB88-vdW single point on a slab in our DFT code, with a search for lower electronic states, 2 runs (54 to 58 atoms): 19 to 60 s each on 16 vCPUs (AMD EPYC).", "RPBE single point on a slab in our DFT code, with a search for lower electronic states, 2 runs (54 to 58 atoms): 16 to 43 s each on 16 vCPUs (AMD EPYC, Intel Xeon).", "searches for saddles and their ends with a learned potential, and not DFT (58 atoms): 20 s on one shared H100.", "rev-vdW-DF2 force constants of an adsorbate by finite differences in our DFT code (58 atoms): 335 s on 16 vCPUs (Intel Xeon)."]}